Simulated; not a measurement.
{"material": "HfO2 with Ca on 6.25% of the cation sites and compensating vacancies on 3.12% of the O sites, as a (111) film at -2% biaxial strain", "series": ["HfO2 with n Ca on cation sites and n anion vacancies, in a cell of 32 formula units, as a (111) film at -2% strain: the number n changes", "Fluorite oxides with 2 Ca on cation sites and 2 anion vacancies, in a cell of 32 formula units, as a (111) film at -2% strain: the host changes", "HfO2 with 2 X on cation sites and 2 anion vacancies, in a cell of 32 formula units, as a (111) film at -2% strain: the element X changes", "HfO2 with 2 Ca on cation sites and 2 anion vacancies, in a cell of 32 formula units, as a (111) film: the strain changes"], "method": "Plane-wave PAW DFT in our DFT code, with static nuclei, in a neutral periodic cell of 32 formula units, Hf30Ca2O62. Structures were searched with the learned potential PET-MAD, which also proposed the steps, and relaxed on r²SCAN+rVV10's forces at the k-point (¼, ¼, ¼). Values in r²SCAN, PBEsol and LDA are each relaxed again in that functional, on its own lattice, and HSE06's are single points on the r²SCAN+rVV10 structures. Energies, gaps and charges are taken on four k-points that include Γ, after a search for lower electronic states, which also tries spin in the main method, and in the others if the gap is narrow. A gap is between the last filled and the first empty level there, a defect's included. The smooth cutoff is centred at 570 eV, or 510 eV in HSE06. The film is a bulk cell with no surfaces, whose plane is held at this strain from the same composition's stress-free polar phase (positive is tensile). It can stretch and shear out of that plane. The polar phase's long axis is a, its polar and spacer layers alternate along b, and its polar axis is c. Space groups are those of the pure oxides. Each phase was tested for a plateau by relaxing its atoms further, towards 0.001 eV/Å, and then its cell if they moved, and any fall of over 0.5 meV per formula unit was kept. The cations are in one fixed quasi-random arrangement. Coordinations are Hoppe's effective ones, with their weighted bond lengths. PET-MAD tried each compensating vacancy or guest anion on each site in turn, separately in each stress-free phase. With several such vacancies that reaches only a few of their arrangements, so a phase's lowest one may lie several to tens of meV per formula unit under the one that is given. The search for the tetragonal phase leans against forms in which Hf and Zr lose their eighth bond, and of two searches for a sevenfold phase, one that keeps it whole is preferred to one that half collapses. Each rival phase is clamped to the same plane, in the lowest of the orientations that fit it best. The polar phase has the film's named orientation, and is listed again in its own lowest one, which is the fair match for its rivals. Lattices are in the first one's axes. The orientations that are tried follow the pure phase's shape and symmetry, so with dopants or vacancies an untried one can lie lower. The other methods keep the main one's orientations, which needn't be their lowest, as the functionals differ in how far they favour a denser one. A phase that wasn't found may last in an orientation that fits less well. Two cells' levels are lined up by the mean electrostatic potential at their O atoms. There is no vibrational, surface or interface energy.", "known_errors": ["The checks against measurements give mean differences, for r²SCAN+rVV10 unless another method is named. Our marks were set beforehand. A value's is in brackets, and changes between compositions or stresses have to be within 50% of their size, with 80% going the right way.", "The polar phase's lattice constants, against measured ones of HfO2 with Ce, Y or Zr and of ZrO2: 0.6% off on 16 values (mark 1%). This met our marks.", "The HSE06 gap, against a film of Hf0.5Zr0.5O2: 6% too high on 1 value (mark 10%). This met our marks.", "The tetragonal phase's energy over the monoclinic's at 0 K, against the heats of that change in hot HfO2 and ZrO2: 28% too high on 2 values (mark 30%); the change is 98% off. This missed our marks.", "Whether the dopants with which one lab found a high remanent polarisation (Y, La, Sr, Ba, Nd, Sm and Er) favour polar over monoclinic HfO2, at 6.25%, more than those with a low one (Al, Ga, In, Mg, Co and Ni): 42 of 42 pairs go the right way. This met our marks. The order within either group wasn't tested.", "Which way HfO2's phases move with more Y, Sr, Ba, Mg or Ce, against experiment: 5 of 6 go the right way. This met our marks. The wrong one is Mg's.", "Other dopants weren't checked, nor the effects of vacancies or strain.", "VASP's r²SCAN+rVV10 differs by 6% on 23 energies (of 36 meV per formula unit on average).", "In undoped crystals, on 33 energies (of 47 meV per formula unit on average), the differences from the RPA are 6% for r²SCAN+rVV10, 33% for r²SCAN, 13% for PBEsol, 35% for LDA and 50% for HSE06.", "A doped cell's stress-free phases are searched twice, the second time harder. So a lower form may remain.", "Another quasi-random arrangement of the dopants changed 84 energies between phases by 24% on average, and 28 meV per formula unit at most."], "doubts": ["Some of these results are doubtful; see the notes after them."], "energy_over_the_polar_phase_meV_per_formula_unit": {"antipolar orthorhombic (Pbca)": {"r²SCAN+rVV10": -27.1, "r²SCAN": -24.7, "PBEsol": -23.8, "LDA": -24.0, "HSE06": -24.8, "methods_agree_on_the_sign": "yes"}, "tetragonal (P4₂/nmc)": {"r²SCAN+rVV10": -38.6, "r²SCAN": -36.4, "PBEsol": -37.8, "LDA": -42.8, "HSE06": -45.9, "methods_agree_on_the_sign": "yes"}, "best-oriented polar": {"r²SCAN+rVV10": 0.0, "r²SCAN": 0.0, "PBEsol": 0.0, "LDA": 0.0, "HSE06": 0.0, "methods_agree_on_the_sign": "too close to tell"}}, "lowest_of_these": {"r²SCAN+rVV10": "tetragonal", "r²SCAN": "tetragonal", "PBEsol": "tetragonal", "LDA": "tetragonal", "HSE06": "tetragonal"}, "changes": {"from": "HfO2 with Ca on 6.25% of the cation sites and compensating vacancies on 3.12% of the O sites, as a (111) film at 0% biaxial strain", "the antipolar orthorhombic (Pbca) phase's energy over that of the polar phase in the film's named orientation, in meV per formula unit": {"r²SCAN+rVV10": -7.1, "r²SCAN": -8.1, "PBEsol": -7.0, "LDA": -5.6, "HSE06": -9.8, "methods_agree_on_the_sign": "yes"}, "the tetragonal (P4₂/nmc) phase's energy over that of the polar phase in the film's named orientation, in meV per formula unit": {"r²SCAN+rVV10": -27.1, "r²SCAN": -27.7, "PBEsol": -26.9, "LDA": -26.8, "HSE06": -30.6, "methods_agree_on_the_sign": "yes", "note": "In the other case the tetragonal cell has lost many of its eighth bonds."}, "the best-oriented polar phase's energy over that of the polar phase in the film's named orientation, in meV per formula unit": {"r²SCAN+rVV10": 0.0, "r²SCAN": 0.0, "PBEsol": 0.0, "LDA": 0.0, "HSE06": 0.0, "methods_agree_on_the_sign": "too close to tell"}, "the polar phase's gap, in eV": {"r²SCAN+rVV10": 0.0, "r²SCAN": 0.0, "PBEsol": 0.0, "LDA": 0.0, "HSE06": 0.0, "methods_agree_on_the_sign": "too close to tell"}, "the polar phase's last filled and first empty levels, in eV": {"HSE06": [-0.01, 0.0]}}, "phases": {"polar orthorhombic (Pca2₁)": {"search": "PET-MAD relaxed 17 starts, of which 17 kept this phase, and r²SCAN+rVV10 refined 1.", "r²SCAN+rVV10": {"a_b_c_A": [5.197, 4.986, 5.057], "angles_deg": [88.4, 88.5, 88.6], "volume_per_cation_site_A3": 32.73, "by_element": {"Ca": {"coordination": 5.9, "bond_A": 2.286, "bader_charge_e": 1.57}, "Hf": {"coordination": 6.6, "bond_A": 2.111, "bader_charge_e": 2.72}, "O": {"coordination": 3.4, "bond_A": 2.115, "bader_charge_e": -1.36}}, "mean_anion_shifts_from_fluorite_A": {"tetragonal_along_a": 0.331, "polar_along_c": 0.279, "antipolar_along_c": 0.28}, "mean_stress_in_the_plane_GPa": -7.9, "rms_shift_from_the_pure_phase_A": 0.13}, "r²SCAN": {"a_b_c_A": [5.211, 5.0, 5.074], "angles_deg": [88.4, 88.5, 88.6]}, "PBEsol": {"a_b_c_A": [5.193, 4.987, 5.057], "angles_deg": [88.4, 88.5, 88.6]}, "LDA": {"a_b_c_A": [5.146, 4.946, 5.012], "angles_deg": [88.4, 88.5, 88.6]}, "gap_eV": {"r²SCAN+rVV10": 4.0, "r²SCAN": 4.09, "PBEsol": 3.6, "LDA": 3.55, "HSE06": 5.16}, "lowest_sites_found": [{"what": "anion vacancy", "bonded_sites": ["Ca", "Hf", "Hf"], "nearest_dopant_A": 2.0, "nearest_vacancy_A": 6.8}, {"what": "anion vacancy", "bonded_sites": ["Ca", "Hf", "Hf"], "nearest_dopant_A": 2.0, "nearest_vacancy_A": 6.8}]}, "monoclinic (P2₁/c)": {"search": "PET-MAD relaxed 2 starts, of which 0 kept this phase, and r²SCAN+rVV10 refined 1.", "not_found": "In r²SCAN+rVV10 it distorted past our own limits for counting it as that phase. It ended 0.36 Å rms from the pure monoclinic phase, with 6 atoms over 0.7 Å from its sites, and 42% of the way to the polar phase. That end lies at -12.1 meV per formula unit from the polar phase."}, "antipolar orthorhombic (Pbca)": {"search": "PET-MAD relaxed 29 starts, of which 29 kept this phase, and r²SCAN+rVV10 refined 4.", "r²SCAN+rVV10": {"a_b_c_A": [5.204, 4.975, 5.065], "angles_deg": [88.5, 88.3, 88.6], "volume_per_cation_site_A3": 32.75, "by_element": {"Ca": {"coordination": 6.1, "bond_A": 2.316, "bader_charge_e": 1.59}, "Hf": {"coordination": 6.6, "bond_A": 2.113, "bader_charge_e": 2.72}, "O": {"coordination": 3.4, "bond_A": 2.117, "bader_charge_e": -1.36}}, "mean_stress_in_the_plane_GPa": -6.1}, "r²SCAN": {"a_b_c_A": [5.217, 4.989, 5.08], "angles_deg": [88.4, 88.4, 88.6]}, "PBEsol": {"a_b_c_A": [5.203, 4.975, 5.064], "angles_deg": [88.4, 88.3, 88.6]}, "LDA": {"a_b_c_A": [5.158, 4.933, 5.019], "angles_deg": [88.5, 88.3, 88.6]}, "gap_eV": {"r²SCAN+rVV10": 4.43, "r²SCAN": 4.49, "PBEsol": 3.97, "LDA": 3.94, "HSE06": 5.6}, "last_filled_and_first_empty_levels'_shifts_from_the_polar_phase_eV": {"HSE06": [-0.11, 0.33]}, "lowest_sites_found": [{"what": "anion vacancy", "bonded_sites": ["Ca", "Hf", "Hf"], "nearest_dopant_A": 2.0, "nearest_vacancy_A": 6.4}, {"what": "anion vacancy", "bonded_sites": ["Ca", "Hf", "Hf"], "nearest_dopant_A": 2.0, "nearest_vacancy_A": 6.4}]}, "tetragonal (P4₂/nmc)": {"search": "PET-MAD relaxed 27 starts, of which 27 kept this phase, and r²SCAN+rVV10 refined 4.", "r²SCAN+rVV10": {"a_b_c_A": [5.095, 5.065, 5.118], "angles_deg": [86.9, 89.0, 88.9], "volume_per_cation_site_A3": 32.96, "by_element": {"Ca": {"coordination": 6.9, "bond_A": 2.367, "bader_charge_e": 1.6}, "Hf": {"coordination": 6.7, "bond_A": 2.124, "bader_charge_e": 2.72}, "O": {"coordination": 3.4, "bond_A": 2.132, "bader_charge_e": -1.37}}, "mean_stress_in_the_plane_GPa": -3.8, "rms_shift_from_the_pure_phase_A": 0.42, "share_of_Hf_and_Zr_with_eight_bonds_of_those_that_vacancies_allow": 0.22}, "r²SCAN": {"a_b_c_A": [5.11, 5.078, 5.134], "angles_deg": [86.9, 89.0, 88.9]}, "PBEsol": {"a_b_c_A": [5.094, 5.064, 5.117], "angles_deg": [86.9, 88.9, 88.9]}, "LDA": {"a_b_c_A": [5.047, 5.021, 5.07], "angles_deg": [86.9, 89.0, 88.9]}, "gap_eV": {"r²SCAN+rVV10": 4.56, "r²SCAN": 4.61, "PBEsol": 4.04, "LDA": 4.0, "HSE06": 5.71}, "last_filled_and_first_empty_levels'_shifts_from_the_polar_phase_eV": {"HSE06": [0.04, 0.59]}, "lowest_sites_found": [{"what": "anion vacancy", "bonded_sites": ["Ca", "Hf", "Hf", "Hf"], "nearest_dopant_A": 2.0, "nearest_vacancy_A": 3.2}, {"what": "anion vacancy", "bonded_sites": ["Ca", "Hf", "Hf", "Hf"], "nearest_dopant_A": 2.1, "nearest_vacancy_A": 3.2}]}, "best-oriented polar": {"search": "PET-MAD relaxed 22 starts, of which 22 kept this phase, and r²SCAN+rVV10 refined 4.", "r²SCAN+rVV10": {"a_b_c_A": [5.197, 4.986, 5.057], "angles_deg": [88.4, 88.5, 88.6], "volume_per_cation_site_A3": 32.73, "by_element": {"Ca": {"coordination": 5.9, "bond_A": 2.286, "bader_charge_e": 1.57}, "Hf": {"coordination": 6.6, "bond_A": 2.111, "bader_charge_e": 2.72}, "O": {"coordination": 3.4, "bond_A": 2.115, "bader_charge_e": -1.36}}, "mean_stress_in_the_plane_GPa": -7.9}, "r²SCAN": {"a_b_c_A": [5.211, 5.0, 5.074], "angles_deg": [88.4, 88.5, 88.6]}, "PBEsol": {"a_b_c_A": [5.193, 4.987, 5.057], "angles_deg": [88.4, 88.5, 88.6]}, "LDA": {"a_b_c_A": [5.146, 4.946, 5.012], "angles_deg": [88.4, 88.5, 88.6]}, "gap_eV": {"r²SCAN+rVV10": 4.0, "r²SCAN": 4.09, "PBEsol": 3.6, "LDA": 3.55, "HSE06": 5.16}, "last_filled_and_first_empty_levels'_shifts_from_the_polar_phase_eV": {"HSE06": [0.0, 0.0]}}, "non-polar orthorhombic (Pbcn)": {"not_found": "It wasn't found without stress, so it wasn't tried as a film."}}, "r²SCAN+rVV10_structure_of_the_polar_phase": {"cell_A": [[10.391, 0.126, 0.147], [0.119, 9.97, 0.147], [0.119, 0.126, 10.113]], "fractional_positions": {"Ca": "0.0111 0.0027 0.0112; 0.2394 0.5096 0.2523", "Hf": "0.0175 0.0090 0.4970; 0.9841 0.2455 0.2470; 0.9816 0.2421 0.7493; 0.0151 0.5148 0.0038; 0.0198 0.5065 0.4969; 0.9889 0.7432 0.2532; 0.9870 0.7324 0.7301; 0.2343 0.0172 0.2542; 0.2300 0.0067 0.7494; 0.2567 0.2328 0.9813; 0.2659 0.2389 0.5040; 0.2328 0.5096 0.7509; 0.2669 0.7444 0.9989; 0.2692 0.7417 0.4976; 0.5158 0.0098 0.0035; 0.5182 0.0060 0.5022; 0.4991 0.2351 0.2589; 0.4835 0.2405 0.7495; 0.5080 0.5069 0.9975; 0.5138 0.5113 0.4993; 0.4806 0.7429 0.2488; 0.4818 0.7429 0.7484; 0.7443 0.0108 0.2459; 0.7356 0.0135 0.7493; 0.7686 0.2428 0.9998; 0.7703 0.2415 0.5006; 0.7348 0.5117 0.2554; 0.7318 0.5097 0.7528; 0.7485 0.7358 0.0087; 0.7650 0.7417 0.5024", "O": "0.1397 0.1569 0.1279; 0.1202 0.1553 0.3762; 0.1278 0.1443 0.6230; 0.1230 0.1564 0.8668; 0.0623 0.4131 0.1761; 0.1827 0.4086 0.4476; 0.0635 0.4164 0.6883; 0.1870 0.4185 0.9394; 0.1192 0.6673 0.1151; 0.1191 0.6532 0.3782; 0.1327 0.6445 0.6199; 0.1120 0.6505 0.8687; 0.0692 0.9213 0.2201; 0.1928 0.9210 0.4433; 0.0614 0.9115 0.6871; 0.1838 0.9065 0.9223; 0.3836 0.1375 0.1262; 0.3730 0.1078 0.3748; 0.3840 0.1050 0.6263; 0.3688 0.0979 0.8740; 0.4299 0.3441 0.4241; 0.3135 0.3359 0.6868; 0.4282 0.3401 0.9323; 0.3862 0.6171 0.1195; 0.3765 0.6134 0.3787; 0.3804 0.6037 0.6269; 0.3638 0.6078 0.8728; 0.3241 0.8568 0.1707; 0.4367 0.8455 0.4278; 0.3171 0.8391 0.6779; 0.4415 0.8426 0.9283; 0.6350 0.1437 0.1258; 0.6258 0.1446 0.3771; 0.6311 0.1489 0.6246; 0.6144 0.1469 0.8779; 0.5446 0.4118 0.1816; 0.6785 0.4089 0.4302; 0.5655 0.4139 0.6862; 0.6826 0.4158 0.9338; 0.6270 0.6399 0.1293; 0.6196 0.6505 0.3770; 0.6302 0.6452 0.6265; 0.6133 0.6470 0.8770; 0.5780 0.9082 0.1779; 0.6883 0.9106 0.4258; 0.5700 0.9112 0.6795; 0.6937 0.9136 0.9304; 0.8791 0.1202 0.1309; 0.8709 0.1038 0.3764; 0.8826 0.1056 0.6241; 0.8621 0.1120 0.8707; 0.8074 0.3440 0.1821; 0.9316 0.3435 0.4280; 0.8130 0.3412 0.6781; 0.9300 0.3519 0.9261; 0.8743 0.6065 0.1267; 0.8664 0.6081 0.3741; 0.8800 0.6000 0.6248; 0.8677 0.6374 0.8777; 0.8357 0.8527 0.1518; 0.9356 0.8360 0.4430; 0.8165 0.8395 0.6857"}}, "notes_on_the_results": {"doubts": ["The cell that is listed as tetragonal is so only on average. It has distorted with the cell's own period, and only 22% of the Hf and Zr that could have eight bonds keep them. An undistorted tetragonal phase would lie higher."]}, "run_times": ["one phase's search with PET-MAD, and its r²SCAN+rVV10 relaxations in our DFT code, 5 runs (94 atoms): 1,249 to 2,254 s each on 4 vCPUs (AMD EPYC).", "one phase's search with PET-MAD, and its r²SCAN+rVV10 relaxations in our DFT code, 5 runs (94 atoms): 1,727 to 3,392 s each on 8 vCPUs (AMD EPYC).", "tighter r²SCAN+rVV10 relaxations of the phases in our DFT code, 5 runs (94 atoms): 57 to 148 s each on 8 vCPUs (AMD EPYC 9755, Intel Xeon).", "one phase's r²SCAN+rVV10 relaxations in our DFT code as a clamped film, with starts and steps from PET-MAD, 5 runs (94 atoms): 192 to 720 s each on 8 vCPUs (AMD EPYC, AMD EPYC 9755, Intel Xeon).", "r²SCAN+rVV10 single points in our DFT code, with a search for lower electronic states and Bader charges (94 atoms): 2,012 s on 8 vCPUs (AMD EPYC 9755).", "the phases, bands and saddle relaxed again in r²SCAN, in our DFT code, with steps from PET-MAD (94 atoms): 3,306 s on 8 vCPUs (AMD EPYC 9755).", "tighter r²SCAN relaxations of the phases in our DFT code (94 atoms): 325 s on 8 vCPUs (AMD EPYC 9755).", "r²SCAN single points in our DFT code, with a search for lower electronic states (94 atoms): 838 s on 8 vCPUs (AMD EPYC 9755).", "the phases, bands and saddle relaxed again in PBEsol, in our DFT code, with steps from PET-MAD (94 atoms): 1,392 s on 8 vCPUs (AMD EPYC 9755).", "tighter PBEsol relaxations of the phases in our DFT code (94 atoms): 176 s on 8 vCPUs (AMD EPYC 9755).", "PBEsol single points in our DFT code, with a search for lower electronic states (94 atoms): 232 s on 8 vCPUs (AMD EPYC 9755).", "the phases, bands and saddle relaxed again in LDA, in our DFT code, with steps from PET-MAD (94 atoms): 2,427 s on 8 vCPUs (AMD EPYC 9755).", "tighter LDA relaxations of the phases in our DFT code (94 atoms): 149 s on 8 vCPUs (AMD EPYC 9755).", "LDA single points in our DFT code, with a search for lower electronic states (94 atoms): 224 s on 8 vCPUs (AMD EPYC 9755).", "HSE06 single points in our DFT code, with a search for lower electronic states, 2 runs (94 atoms): 14 to 68 s each on one H100."]}